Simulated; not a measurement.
{"formula": "SrMgSF2", "space_group": "P4mm", "property": "dielectric response", "method": {"name": "r²SCAN perturbation theory, at 0 K", "program": "dft", "known_error": "In our tests against measurements, in r²SCAN, electronic permittivities of main-group and closed-shell compounds were typically 4% too high (65 crystals), and static ones under 20 were 4% off (85, mostly measured at room temperature)."}, "notes": ["The indices and the reflectance, at normal incidence, hold well below the gap and above the vibrations, and the polarisability is by Clausius and Mossotti's relation. A single permittivity is a mean over directions, and the single index and the reflectance follow from the mean electronic permittivity. The principal indices are listed lowest first, and the birefringence is their spread.", "Tensors have x along a and y in the plane of a and b, and a Born tensor is that of the atom at its site's listed position, with a row for each direction of the field.", "The listed frequencies are harmonic, at Γ and transverse, with each degenerate set given once. Stability away from Γ wasn't calculated.", "The static permittivity is for a cell that keeps its shape, so it leaves out any part from a piezoelectric strain.", "The remaining notes are on the crystal's structure and ground state.", "The gap in r²SCAN is typically 20 to 30% too narrow, by our tests."], "values": {"static_permittivity": 7.55, "electronic_permittivity": 3.06, "ionic_permittivity": 4.49, "refractive_index": 1.75, "principal_refractive_indices": [1.677, 1.784, 1.784], "birefringence": 0.107, "reflectance_below_the_gap": 0.074, "electronic_polarisability_Å3_per_formula_unit": 8.48, "static_permittivity_tensor": [[7.4, 0, 0], [0, 7.4, 0], [0, 0, 7.86]], "electronic_permittivity_tensor": [[3.18, 0, 0], [0, 3.18, 0], [0, 0, 2.81]], "born_charges_e": [{"site": "Sr", "mean": 2.3, "tensor": [[2.57, 0, 0], [0, 2.57, 0], [0, 0, 1.75]]}, {"site": "Mg", "mean": 2.12, "tensor": [[1.83, 0, 0], [0, 1.83, 0], [0, 0, 2.7]]}, {"site": "S", "mean": -1.88, "tensor": [[-2.0, 0, 0], [0, -2.0, 0], [0, 0, -1.63]]}, {"site": "F", "mean": -1.27, "tensor": [[-0.99, 0, 0], [0, -1.4, 0], [0, 0, -1.41]]}], "infrared_active_frequencies_cm-1": [136, 180, 221, 263, 299, 333, 386], "permittivity_that_each_adds": [0.25, 0.66, 1.25, 0.94, 0.78, 0.25, 0.37], "other_optical_frequencies_cm-1": [216], "highest_polar_longitudinal_frequency_cm-1": 462}, "structure": {"cell": {"a": 3.948, "c": 5.602}, "sites": [["Sr", "1a", 0, 0, 0], ["Mg", "1b", 0.5, 0.5, 0.4005], ["S", "1b", 0.5, 0.5, 0.8298], ["F", "2c", 0.5, 0, 0.3096]], "relaxed_in": "r²SCAN", "starting_structure": "a calculated one from the Alexandria database"}, "ground_state": {"method": "r²SCAN", "program": "dft", "energy_above_hull_meV_per_atom": 78, "magnetic_order": "none"}, "notes_on_the_results": {"notes": ["Of the 4.49 that the ions add to the mean permittivity, 1.25 comes from the vibration at 221 cm⁻¹ (kinetic energy 72% S and 25% Sr), 0.94 from that at 263 cm⁻¹ (59% F and 39% Mg) and 0.78 from that at 299 cm⁻¹ (47% Mg and 46% F). The lowest vibration that adds 0.1 or more is at 136 cm⁻¹ (43% F, 26% Sr and 23% Mg), and adds 0.25. The polar vibrations' mean frequency, weighted by what each adds and taken over inverse squares, is 228 cm⁻¹.", "The lowest optical vibration's kinetic energy is 43% F, 26% Sr and 23% Mg, and the highest one's 75% F and 24% Mg."]}, "run_times": {"this_property": ["r²SCAN DFPT Γ-point phonons, permittivity and Born charges with their ground state (5 atoms, 96 k-points, further k-points of its own for the field's response): 35 s on 4 vCPUs (Intel Xeon)."]}}